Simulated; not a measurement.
{"what": "Modifying a surface, as before an etch: added F, on bare TiN(100)", "coverage": "8 F atoms in the cell, which is 11.2 per nm², or 1 for each (1×1) cell of the unreconstructed face", "series": "The coverage changes, through 1, 2, 4, 6, 8, 12 and 16 in the cell.", "method": "Plane-wave PAW DFT in our DFT code, with a smooth cutoff centred on 570 eV, a shifted 4×4 mesh, a dipole correction, and Gaussian smearing of 0.2 eV, extrapolated to zero. Slabs and gases were relaxed in r²SCAN+rVV10. RPBE and rev-vdW-DF2 are single points on the r²SCAN+rVV10 structures and lattice, and of those only rev-vdW-DF2 has dispersion. The cell keeps the untreated lattice, so a modified layer can be strained. Energies have no zero-point, thermal or spin–orbit terms, and none is a barrier. Each slab's energy had a search for lower electronic states, spin-polarised ones included. Each gas is the lowest of a few shapes, in each functional's own lowest spin, which needn't be the measured ground state.", "starting_surface": "Ti₃₂N₃₂, over 71.4 Å². The slab was cut from the bulk crystal, with 4 atomic layers. The lowest 2 are held at the bulk's places.", "search": "Basin hopping with short anneals, on the learned potentials PET-MAD-XS and PET-MAD-S (1.6), which have no spin, tried 12,146 structures, with the added atoms on the surface, in its bonds and beneath it. From the lowest, 200 more were tried on another learned potential. The lowest structures on like materials and with other added elements were also tried here, first on a learned potential. The surface's own atoms could move, but none was added or lost. A structure didn't count if a molecule had come off, if two like added atoms had bonded, if one lay among the held atoms, or if it stood over 6 Å above the starting top. DFT calculated 20 of them and relaxed 3, with PET-MAD-S choosing the optimiser's steps. DFT ranked them without spin, apart from the few that had a search for lower states, and then tried 18 of the others again with spin. The lowest in this cell needn't be the real surface's form, nor one that it can reach.", "known_errors": "This surface's values haven't been checked against measurements. On elemental metals, r²SCAN+rVV10 overbound 14 measured adatoms by a mean 12% of their bonds (0.41 eV), and RPBE erred by 5%. Against nine measured enthalpies of reactions among main-group gases, the bare electronic energies were off by a mean 2% (0.16 eV) in r²SCAN+rVV10, 8% in RPBE, 5% in rev-vdW-DF2 and 2% in HSE06. Against four of tungsten's fluorides, which also lack spin–orbit coupling, r²SCAN+rVV10 overbound by a mean 7% (0.9 eV). Removal energies haven't been checked against measurements, and aren't etch rates. They can jump by several eV between coverages, with how well the hole heals. Of about 1,600 whose remaining atoms another calculation also reached, a fifth were over 10% lower with the rest in its lowest known form. RPBE's removal energies can be far below the others'. In one test each on Si, TiN and HfO₂, relaxing the slabs in RPBE at its own volume raised them by 1, 5 and 19% (up to 0.65 eV), which closed under a fifth of that difference. A second search, twice as hard and from another seed, ended over 0.05 eV a cell above or below the first in 3 of 78 plain overlayers, and in 33 of 76 rebuilt layers. Those 33 differed by a median 3% of the mean reaction energy (0.04 eV), and four by over 10%. On the same structures and one k-point, VASP differed from our DFT code by a mean 0.7% in both 173 reaction energies (0.01 eV) and 100 removal energies (0.03 eV). We relaxed six structures on this face again in r²SCAN+rVV10, on a slab with two more free layers. That raised their mean reaction energies by 1 to 5% (0.05 to 0.13 eV), and moved their changes of the work function by at most 4%.", "doubts": ["Some of these results are doubtful; see the notes after them."], "lowest_structure_in_r²SCAN+rVV10": "The added atoms lie on the surface, and break none of its back bonds.", "reaction_energies_eV (negative is downhill)": [{"reaction": "1/2 F₂(g) → F(surface)", "mean_from_the_starting_surface": {"r²SCAN+rVV10": -4.32, "RPBE": -3.74, "rev-vdW-DF2": -3.99}, "methods_on_its_sign": "they agree", "mean_from_6_to_8_in_the_cell": {"r²SCAN+rVV10": -4.1, "RPBE": -3.48, "rev-vdW-DF2": -3.79}}, {"reaction": "F(g) → F(surface)", "mean_from_the_starting_surface": {"r²SCAN+rVV10": -5.18, "RPBE": -4.72, "rev-vdW-DF2": -5.17}, "methods_on_its_sign": "they agree"}, {"reaction": "HF(g) → F(surface) + 1/2 H₂(g)", "mean_from_the_starting_surface": {"r²SCAN+rVV10": -1.5, "RPBE": -1.04, "rev-vdW-DF2": -1.28}, "methods_on_its_sign": "they agree"}], "taking_off_an_atom": {"about": "The energy to take one atom of the surface into the gas, alone or with ligands from within 5 Å. PET-MAD-S ranked up to 12 unlike atoms that have enough within that reach, mostly with only their own and the nearest others, and DFT relaxed what the easiest of those left behind. That had no further search, so each value is an upper bound on its reaction's energy in this cell. A lone atom was taken from a modified site. Bonds and moves are net changes, since a like atom can drop into the hole. Only these products were tried.", "from_this_surface": [{"leaves_as": "TiF(g)", "its_unpaired_electrons_in_r²SCAN+rVV10": 3, "energy_eV": {"r²SCAN+rVV10": 7.53, "RPBE": 6.26, "rev-vdW-DF2": 7.75}, "methods_on_the_sign": "they agree", "bonds_cut": {"Ti–N": 5}, "its_ligands": "It had 1 of its 1 ligand already.", "atoms_tried": 1, "largest_move_of_the_rest_Å": 0.12}, {"leaves_as": "TiF₄(g)", "its_unpaired_electrons_in_r²SCAN+rVV10": 0, "energy_eV": {"r²SCAN+rVV10": 3.26, "RPBE": 0.99, "rev-vdW-DF2": 2.7}, "methods_on_the_sign": "they agree", "bonds_cut": {"Ti–N": 5, "Ti–F": 3}, "its_ligands": "It had 1 of its 4 ligands, and took 3 from other atoms.", "atoms_tried": 1, "largest_move_of_the_rest_Å": 0.34}, {"leaves_as": "NF₃(g)", "its_unpaired_electrons_in_r²SCAN+rVV10": 0, "energy_eV": {"r²SCAN+rVV10": 13.39, "RPBE": 11.26, "rev-vdW-DF2": 12.2}, "methods_on_the_sign": "they agree", "bonds_cut": {"Ti–N": 5, "Ti–F": 3}, "net_bonds_gained_by_the_rest": {"Ti–F": 4}, "its_ligands": "It had none of its 3 ligands, and took 3 from other atoms.", "atoms_tried": 1, "largest_move_of_the_rest_Å": 2.77}], "from_the_starting_surface": [{"leaves_as": "Ti(g)", "its_unpaired_electrons_in_r²SCAN+rVV10": 4, "energy_eV": {"r²SCAN+rVV10": 8.52, "RPBE": 8.07, "rev-vdW-DF2": 9.17}, "methods_on_the_sign": "they agree", "bonds_cut": {"Ti–N": 5}, "atoms_tried": 1, "largest_move_of_the_rest_Å": 0.13}]}, "the_modified_layer": {"about": "All in r²SCAN+rVV10, as means over each group. For the surface's own atoms, two numbers are the values before and after the modification. Bonds are judged by distance. A back bond joins two of the starting surface's atoms, other than H and terminal groups, and counts as broken once it's 25% longer or another atom has gone into it. ICOHP (more negative for a stronger covalent bond, and not a bond energy) and the bond order ICOBI come from our DFT code's own, still provisional projection, and compare only between bonds of the same elements. Bader's charges are left out where their basins are in doubt. Löwdin's depend on the projection, and show only trends.", "added_atoms": [{"atoms": "8 F, bonded to 1 Ti", "height_over_those_Å": 1.74, "Bader_charge_e": -0.56, "Löwdin_charge_e": -0.32, "F–Ti": {"length_Å": 1.737, "ICOHP_eV": -6.9, "ICOBI": 1.03}}], "lowest_and_highest_added_atom_over_the_starting_top_Å": [1.91, 1.91], "mean_distance_to_the_nearest_like_added_atom_Å": {"F": 2.99}, "the_surface's_atoms": [{"atoms": "8 Ti, bonded to 1 F of the added atoms", "rise_Å": 0.33, "Bader_charge_e": [1.84, 2.1], "change_of_Löwdin_charge_e": 0.25, "back_bonds_an_atom": {"before": 5.0, "kept": 5.0}, "kept_back_bonds": {"to": "N", "length_Å": [2.092, 2.169], "ICOHP_eV": [-3.52, -2.91], "ICOBI": [0.578, 0.458]}}], "broken_back_bonds_in_the_cell": 0}, "levels_eV": {"work_function_before_and_after": {"r²SCAN+rVV10": [2.8, 7.29], "RPBE": [2.63, 6.96], "rev-vdW-DF2": [3.19, 7.32]}, "its_change": {"r²SCAN+rVV10": 4.49, "RPBE": 4.32, "rev-vdW-DF2": 4.14}}, "other_structures": {"others_that_r²SCAN+rVV10_relaxed_to_within_0.01_to_0.2_eV_a_cell": 1, "some_with_other_sites_or_bonds (which needn't be the next lowest)": [{"r²SCAN+rVV10_energy_above_this_one_eV_a_cell": 0.12, "added_atoms": "4 F bonded to 1 Ti; 4 F bonded to 2 Ti. Broken bonds of the surface's own: 5. New ones: 1."}]}, "structure": {"about": "Relaxed in r²SCAN+rVV10, in Cartesian Å, and without its 32 deepest atoms.", "cell": [[8.449, 0.0, 0.0], [0.0, 8.449, 0.0], [0.0, 0.0, 26.0]], "added": ["F 6.34 2.11 10.30", "F 2.11 2.11 10.30", "F 2.11 6.34 10.30", "F 4.22 4.23 10.30", "F 8.45 4.23 10.30", "F 4.22 0.00 10.30", "F 8.45 0.00 10.30", "F 6.34 6.34 10.30"], "others": ["Ti 2.11 2.11 8.56", "Ti 6.34 2.11 8.56", "Ti 0.00 4.23 8.56", "Ti 2.11 6.34 8.56", "Ti 4.22 4.22 8.56", "Ti 6.34 6.34 8.56", "Ti 8.45 8.45 8.56", "Ti 4.23 0.00 8.56", "N 2.11 4.22 8.27", "N 6.34 4.22 8.27", "N 4.22 6.34 8.27", "N 0.00 6.34 8.27", "N 2.11 8.45 8.27", "N 4.22 2.11 8.27", "N 6.34 8.45 8.27", "N 0.00 2.11 8.27", "N 0.00 0.00 6.25", "N 4.22 0.00 6.25", "N 0.00 4.22 6.25", "N 2.11 6.34 6.25", "N 4.22 4.22 6.25", "N 6.34 6.34 6.25", "N 2.11 2.11 6.25", "N 6.34 2.11 6.25", "Ti 6.34 0.00 6.23", "Ti 0.00 2.11 6.23", "Ti 2.11 0.00 6.23", "Ti 4.22 2.11 6.23", "Ti 6.34 4.22 6.23", "Ti 0.00 6.34 6.23", "Ti 2.11 4.22 6.23", "Ti 4.22 6.34 6.23"]}, "notes_on_the_results": {"doubts": ["In r²SCAN+rVV10 the work function of the slab's held back has moved by -0.21 eV (8%), so the slab is thin for this layer."]}, "run_times": ["r²SCAN+rVV10 relaxation of the starting surface in our DFT code, with other functionals' single points (64 atoms): 906 s on 16 vCPUs (AMD EPYC).", "r²SCAN+rVV10 relaxations of a gas in our DFT code, with other functionals' single points, 8 runs (1 to 5 atoms): 29 to 1,892 s each on 8 vCPUs (AMD EPYC).", "relaxations with the treatment undone, on the learned potential PET-MAD-S (1.6): 21 s on 32 vCPUs (AMD EPYC).", "r²SCAN+rVV10 relaxations of the surfaces that products leave behind, in our DFT code, with other functionals' single points, 2 runs (63 to 68 atoms): 399 to 1,998 s each on 32 vCPUs (AMD EPYC).", "basin hopping on the learned potentials PET-MAD-XS and PET-MAD-S (1.6), 2 runs (72 atoms): 1,167 to 1,205 s each on 16 vCPUs (AMD EPYC).", "random changes to structures, with no calculation: 6 s on 4 vCPUs (AMD EPYC).", "relaxations with a learned potential, and not DFT, 3 runs (72 atoms): 1 to 25 s each on one shared H100.", "r²SCAN+rVV10 relaxations of a coverage's candidates in our DFT code, with other functionals' single points, 2 runs (72 atoms): 2,470 to 2,487 s each on 32 vCPUs (Intel Xeon)."]}